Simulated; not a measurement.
{"series": "Ions by the loss of H from SnH₄₋ₙIₙ, in the gas", "what_changes": "the number of H ligands that I replaces, n", "about": "These values are gathered from the members' own records, and the series may have further members that aren't given here. A pair of members is compared in the methods that have both. The methods disagree on it if two put it in opposite orders, each by more than any stated margin, and it's otherwise too close to tell if one is within that margin. Signs are counted likewise. A percentage is null where the mean size is within the margin. Agreement between methods doesn't show that they're right.", "quantities": [{"quantity": "the threshold at 0 K of dissociative attachment, with the electron on what is lost, in eV", "methods_and_checks": ["A threshold is the least energy that an electron has to bring for the parts at rest, with no barrier or resonance calculated, and a negative one means that the step gives out energy. Single points in PySCF, in a triple-zeta basis with diffuse functions (quadruple zeta for CCSD(T)), on ωB97X-D3(BJ) structures, with a shared spin–orbit shift and, unless the value is vertical, zero-point energy. A member may never have been made. Each ion has the lowest form that any start reached. Other isomers weren't searched for, and may lie lower. Thresholds of attachment aren't checked against measurements."], "members": [{"member": "e⁻ + SnH3I → SnH2I + H⁻", "ωB97M-V": 2.32, "PBE0-D3(BJ)": 2.38, "r²SCAN-D4": 2.27, "B2GP-PLYP-D3(BJ)": 2.49, "CCSD(T)": 2.38}, {"member": "e⁻ + SnH2I2 → SnHI2 + H⁻", "ωB97M-V": 2.15, "PBE0-D3(BJ)": 2.17, "r²SCAN-D4": 2.06, "B2GP-PLYP-D3(BJ)": 2.28, "CCSD(T)": 2.21}, {"member": "e⁻ + SnHI3 → SnI3 + H⁻", "ωB97M-V": 1.93, "PBE0-D3(BJ)": 1.93, "r²SCAN-D4": 1.82, "B2GP-PLYP-D3(BJ)": 2.03, "CCSD(T)": 1.98}], "agreement": {"margin": 0.05, "all methods": {"on_each_member's_sign": {"agree": 3, "disagree": 0}, "on_each_pair's_order": {"agree": 3, "disagree": 0}}, "PBE0-D3(BJ) against ωB97M-V": {"on_each_member's_sign": {"agree": 3, "disagree": 0}, "on_each_pair's_order": {"agree": 3, "disagree": 0}, "mean_difference": 0.0267, "mean_absolute_difference_as_percent_of_the_mean_size": 1.3, "mean_absolute_difference_in_changes_between_members_as_percent_of_their_mean_size": 15.4}, "r²SCAN-D4 against ωB97M-V": {"on_each_member's_sign": {"agree": 3, "disagree": 0}, "on_each_pair's_order": {"agree": 3, "disagree": 0}, "mean_difference": -0.0833, "mean_absolute_difference_as_percent_of_the_mean_size": 3.9, "mean_absolute_difference_in_changes_between_members_as_percent_of_their_mean_size": 15.4}, "B2GP-PLYP-D3(BJ) against ωB97M-V": {"on_each_member's_sign": {"agree": 3, "disagree": 0}, "on_each_pair's_order": {"agree": 3, "disagree": 0}, "mean_difference": 0.133, "mean_absolute_difference_as_percent_of_the_mean_size": 6.3, "mean_absolute_difference_in_changes_between_members_as_percent_of_their_mean_size": 17.9}, "CCSD(T) against ωB97M-V": {"on_each_member's_sign": {"agree": 3, "disagree": 0}, "on_each_pair's_order": {"agree": 3, "disagree": 0}, "mean_difference": 0.0567, "mean_absolute_difference_as_percent_of_the_mean_size": 2.7, "mean_absolute_difference_in_changes_between_members_as_percent_of_their_mean_size": 2.6}}}, {"quantity": "the threshold at 0 K of dissociative ionisation, in eV", "methods_and_checks": ["A threshold is the least energy that an electron has to bring for the parts at rest, with no barrier or resonance calculated, and a negative one means that the step gives out energy. Single points in PySCF, in a triple-zeta basis with diffuse functions (quadruple zeta for CCSD(T)), on ωB97X-D3(BJ) structures, with a shared spin–orbit shift and, unless the value is vertical, zero-point energy. A member may never have been made. Each ion has the lowest form that any start reached. Other isomers weren't searched for, and may lie lower. The check that follows covers only the members that are marked as within it. On 16 measured thresholds of dissociative ionisation (of halomethanes, three hydrides and three carbonyls), ωB97M-V is off by a mean of 0.25 eV (2.1%), which passes the limit of 3% that was set beforehand, as do its trends."], "members": [{"member": "e⁻ + SnH3I → SnH2I⁺ + H + 2 e⁻", "ωB97M-V": 10.64, "PBE0-D3(BJ)": 10.52, "r²SCAN-D4": 10.6, "B2GP-PLYP-D3(BJ)": 10.5, "CCSD(T)": 10.64}, {"member": "e⁻ + SnH2I2 → SnHI2⁺ + H + 2 e⁻", "ωB97M-V": 10.53, "PBE0-D3(BJ)": 10.36, "r²SCAN-D4": 10.42, "B2GP-PLYP-D3(BJ)": 10.33, "CCSD(T)": 10.48}, {"member": "e⁻ + SnHI3 → SnI3⁺ + H + 2 e⁻", "ωB97M-V": 10.43, "PBE0-D3(BJ)": 10.23, "r²SCAN-D4": 10.27, "B2GP-PLYP-D3(BJ)": 10.18, "CCSD(T)": 10.34}], "agreement": {"margin": 0.05, "all methods": {"on_each_member's_sign": {"agree": 3, "disagree": 0}, "on_each_pair's_order": {"agree": 3, "disagree": 0}}, "PBE0-D3(BJ) against ωB97M-V": {"on_each_member's_sign": {"agree": 3, "disagree": 0}, "on_each_pair's_order": {"agree": 3, "disagree": 0}, "mean_difference": -0.163, "mean_absolute_difference_as_percent_of_the_mean_size": 1.6, "mean_absolute_difference_in_changes_between_members_as_percent_of_their_mean_size": 38.1}, "r²SCAN-D4 against ωB97M-V": {"on_each_member's_sign": {"agree": 3, "disagree": 0}, "on_each_pair's_order": {"agree": 3, "disagree": 0}, "mean_difference": -0.103, "mean_absolute_difference_as_percent_of_the_mean_size": 1.0, "mean_absolute_difference_in_changes_between_members_as_percent_of_their_mean_size": 57.1}, "B2GP-PLYP-D3(BJ) against ωB97M-V": {"on_each_member's_sign": {"agree": 3, "disagree": 0}, "on_each_pair's_order": {"agree": 3, "disagree": 0}, "mean_difference": -0.197, "mean_absolute_difference_as_percent_of_the_mean_size": 1.9, "mean_absolute_difference_in_changes_between_members_as_percent_of_their_mean_size": 52.4}, "CCSD(T) against ωB97M-V": {"on_each_member's_sign": {"agree": 3, "disagree": 0}, "on_each_pair's_order": {"agree": 3, "disagree": 0}, "mean_difference": -0.0467, "mean_absolute_difference_as_percent_of_the_mean_size": 0.4, "mean_absolute_difference_in_changes_between_members_as_percent_of_their_mean_size": 42.9}}}, {"quantity": "the threshold at 0 K of dissociative attachment, with the electron on what remains, in eV", "methods_and_checks": ["A threshold is the least energy that an electron has to bring for the parts at rest, with no barrier or resonance calculated, and a negative one means that the step gives out energy. Single points in PySCF, in a triple-zeta basis with diffuse functions (quadruple zeta for CCSD(T)), on ωB97X-D3(BJ) structures, with a shared spin–orbit shift and, unless the value is vertical, zero-point energy. A member may never have been made. Each ion has the lowest form that any start reached. Other isomers weren't searched for, and may lie lower. Thresholds of attachment aren't checked against measurements."], "members": [{"member": "e⁻ + SnH3I → SnH2I⁻ + H", "ωB97M-V": 0.41, "PBE0-D3(BJ)": 0.35, "r²SCAN-D4": 0.35, "B2GP-PLYP-D3(BJ)": 0.35, "CCSD(T)": 0.4}, {"member": "e⁻ + SnH2I2 → SnHI2⁻ + H", "ωB97M-V": -0.44, "PBE0-D3(BJ)": -0.5, "r²SCAN-D4": -0.49, "B2GP-PLYP-D3(BJ)": -0.53, "CCSD(T)": -0.44}, {"member": "e⁻ + SnHI3 → SnI3⁻ + H", "ωB97M-V": -1.22, "PBE0-D3(BJ)": -1.28, "r²SCAN-D4": -1.27, "B2GP-PLYP-D3(BJ)": -1.34, "CCSD(T)": -1.21}], "agreement": {"margin": 0.05, "all methods": {"on_each_member's_sign": {"agree": 3, "disagree": 0}, "on_each_pair's_order": {"agree": 3, "disagree": 0}}, "PBE0-D3(BJ) against ωB97M-V": {"on_each_member's_sign": {"agree": 3, "disagree": 0}, "on_each_pair's_order": {"agree": 3, "disagree": 0}, "mean_difference": -0.06, "mean_absolute_difference_as_percent_of_the_mean_size": 8.7, "mean_absolute_difference_in_changes_between_members_as_percent_of_their_mean_size": 0.0}, "r²SCAN-D4 against ωB97M-V": {"on_each_member's_sign": {"agree": 3, "disagree": 0}, "on_each_pair's_order": {"agree": 3, "disagree": 0}, "mean_difference": -0.0533, "mean_absolute_difference_as_percent_of_the_mean_size": 7.7, "mean_absolute_difference_in_changes_between_members_as_percent_of_their_mean_size": 0.6}, "B2GP-PLYP-D3(BJ) against ωB97M-V": {"on_each_member's_sign": {"agree": 3, "disagree": 0}, "on_each_pair's_order": {"agree": 3, "disagree": 0}, "mean_difference": -0.09, "mean_absolute_difference_as_percent_of_the_mean_size": 13.0, "mean_absolute_difference_in_changes_between_members_as_percent_of_their_mean_size": 3.7}, "CCSD(T) against ωB97M-V": {"on_each_member's_sign": {"agree": 3, "disagree": 0}, "on_each_pair's_order": {"agree": 3, "disagree": 0}, "mean_difference": 0.0, "mean_absolute_difference_as_percent_of_the_mean_size": 1.0, "mean_absolute_difference_in_changes_between_members_as_percent_of_their_mean_size": 1.2}}}]}